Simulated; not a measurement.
{"formula": "SrCaMgSbP", "space_group": "Cmc2_1", "property": "surface energy and band edges", "of": {"face": "(1 3 0)", "termination": "Ca, with Mg at 0.34 Å beneath it as cut"}, "method": {"name": "r²SCAN+rVV10 on a slab, with HSE06 for the band edges that are marked so", "program": "dft", "known_error": "In our tests on ten faces, ionisation energies were on average 0.4 eV off in HSE06 and 0.8 in r²SCAN, and up to 1.1 and 1.7 too low (MgO), and seven faces' affinities 0.3 and 0.4 eV off on average, and up to 0.9 and 1.2; the surface energy is untested."}, "notes": ["The cut breaks 4.9 Ca–Sb (3.19 to 3.24 Å), 2.4 Mg–P (2.58 Å), 2.4 Sr–P (3.10 Å) and 2.4 Sr–Sb (3.38 Å) bonds per nm², for the two new faces together.", "The slab is bare and stoichiometric. A learned potential (PET-OMat) chose its cut and starting positions, from which r²SCAN+rVV10 relaxed it, with its middle held. A reconstruction may have been missed.", "The values leave out spin–orbit coupling.", "The remaining notes are on the crystal's structure and ground state.", "The gap in r²SCAN+rVV10 is typically 20 to 30% too narrow, by our tests."], "structure": {"cell": {"a": 4.42, "b": 16.774, "c": 7.64}, "sites": [["Sr", "4a", 0, 0.2158, 0], ["Ca", "4a", 0, 0.0372, 0.3718], ["Mg", "4a", 0, 0.4034, 0.2028], ["Sb", "4a", 0, 0.4323, 0.5782], ["P", "4a", 0, 0.1656, 0.6154]], "relaxed_in": "r²SCAN+rVV10", "starting_structure": "a calculated one from the Open Quantum Materials Database", "slab": {"atoms": 50, "thickness_A": 17.3, "surface_cell": {"a": 7.64, "b": 10.69, "gamma": 90.0}}}, "values": {"surface_energy_J_per_m2": 0.77, "ionisation_energy_eV": 3.39, "electron_affinity_eV": 2.19, "ionisation_energy_hse06_eV": 3.5, "electron_affinity_hse06_eV": 2.02, "gap_at_face_eV": 1.2, "tensile_surface_stress_averaged_over_directions_N_per_m": 0.4, "outer_atoms_move_out_from_slab_middle_A": {"Ca": -0.16}}, "ground_state": {"method": "r²SCAN+rVV10", "program": "dft", "energy_above_hull_meV_per_atom": 15, "magnetic_order": "none"}, "run_times": {"this_property": ["The learned potential PET-OMat, first guess at the structure, which DFT may not use (10 atoms): 9 s on 4 vCPUs (AMD EPYC).", "The learned potential PET-OMat, screening and relaxations of candidate slabs, 3 runs (at most 128 atoms): from 39 s (1 face) to 3.6 min (13 faces) on 16 vCPUs (AMD EPYC), summing to 5.0 min.", "r²SCAN+rVV10 relaxation in a fixed cell, 6 runs (cell with vacuum): from 19 s (20 atoms, 12 k-points, 5 steps) to 67 s (80 atoms, 6 k-points, 5 steps) on 16 vCPUs (AMD EPYC), summing to 4.3 min.", "r²SCAN+rVV10 single point, 7 runs: from 12 s (10 atoms, 128 k-points) to 66 s (80 atoms, 8 k-points, cell with vacuum) on 16 vCPUs (AMD EPYC), summing to 3.1 min.", "r²SCAN+rVV10 single point, 5 runs: from 12 s (10 atoms, 45 k-points) to 32 s (30 atoms, 4 k-points, cell with vacuum) on 4 vCPUs (AMD EPYC), summing to 1.7 min.", "r²SCAN+rVV10 single point with band energies, 3 runs (cell with vacuum): from 56 s (30 atoms, 15 k-points, bands at 26 k-points) to 3.5 min (80 atoms, 8 k-points, bands at 14 k-points) on 16 vCPUs (AMD EPYC), summing to 5.5 min.", "r²SCAN+rVV10 single point with band energies, 2 runs (10 atoms, bands at 1 k-point): 14 s (48 k-points) and 14 s (36 k-points) on 4 vCPUs (AMD EPYC).", "HSE06 single point with band energies (10 atoms, 48 k-points, bands at 1 k-point): 27 s on 16 vCPUs (AMD EPYC).", "HSE06 single point, 3 runs (cell with vacuum): from 28 s (20 atoms, 6 k-points) to 2.6 min (50 atoms, 3 k-points) on 16 vCPUs (AMD EPYC), summing to 3.9 min.", "Together these used 6.1 vCPU-hours.", "These runs were for 3 cuts of its faces together."]}}